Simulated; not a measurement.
{"formula": "Li2CaCdCl6", "space_group": "R3", "property": "refractive index and optical absorption", "method": {"name": "r²SCAN by independent particles, moved to HSE06's gap, without excitons, local fields, phonons or spin–orbit coupling", "program": "dft", "known_error": "In our tests on 54 crystals with direct gaps over 1.2 eV, it missed the refractive index measured below the gap by 3% on average, while Abbe numbers were about a quarter too high, and absorption near the edge was often only half the measured."}, "notes": ["The onsets rest on HSE06's gap, which is too narrow in such halides, and leave out excitons, which lower a real edge and so take back part of that error. In our tests on five, that gap lay from 1.5 eV under the measured edge of absorption to 0.3 above it.", "The remaining notes are on the crystal's structure and ground state.", "The gap of a halide in r²SCAN is typically 25 to 35% too narrow, by our tests."], "values": {"refractive_index_at_long_wavelengths": 1.74, "electronic_permittivity": 3.02, "refractive_index_at_589_nm": 1.76, "refractive_index_at_589_nm_by_polarisation": {"across c": 1.77, "along c": 1.76}, "birefringence_at_long_wavelengths": 0.01, "birefringence_at_589_nm": 0.01, "abbe_number": 42, "onset_of_direct_absorption_at_1_per_μm_eV": 5.8, "onset_above_band_gap_eV": 0.07, "onset_of_direct_absorption_at_10_per_μm_eV": 6.14, "direct_absorption_at_589_nm_per_μm": 0, "efficiency_of_an_ideal_solar_cell_0.5_μm_thick_by_direct_absorption_percent": 0.0}, "structure": {"cell": {"a": 6.582, "c": 18.028}, "sites": [["Li", "3a", 0, 0, 0], ["Li", "3a", 0, 0, 0.4984], ["Ca", "3a", 0, 0, 0.6977], ["Cd", "3a", 0, 0, 0.1974], ["Cl", "9b", 0.0101, 0.3559, 0.2638], ["Cl", "9b", 0.0141, 0.6417, 0.7658]], "relaxed_in": "r²SCAN", "starting_structure": "a calculated one from the Alexandria database"}, "ground_state": {"method": "r²SCAN", "program": "dft", "energy_above_hull_meV_per_atom": 19, "magnetic_order": "none"}, "notes_on_the_results": {"notes": ["Every transition is moved up by 0.77 eV, which makes the least direct gap 5.79 eV, as in HSE06. The band gap in HSE06 is 5.73 eV, and without phonons nothing is absorbed between the two.", "The transition across r²SCAN's least direct gap, at Γ, is allowed: its Kane energy 2|p|²/m is 3.36 eV, as a mean over polarisations (2.4 across c and 5.3 along c). That is summed over the 3 transitions within about 0.03 eV of the lowest. Another strong transition lies only 0.14 eV higher, and isn't counted.", "The polarisations' onsets lie close together: their spread, from where one reaches 1 per μm to where all do, is 0.02 eV.", "Up to 13 eV, the mean ε₂, smoothed by 0.1 eV, has peaks of 1.5 at 7.2 eV, 3.8 at 8.1 eV and 4.9 at 9.4 eV."]}, "run_times": {"this_property": ["HSE06 single point with band energies (10 atoms, 25 k-points, bands at 6 k-points): 32 s on 16 vCPUs (Intel Xeon).", "r²SCAN single point with independent-particle optics (10 atoms, 98 k-points, 87 bands, k·p interpolation between the k-points): 45 s on 4 vCPUs (Intel Xeon).", "r²SCAN single point with independent-particle optics (10 atoms, 98 k-points, 1 k-point for the optics, 30 empty bands): 23 s on 4 vCPUs (Intel Xeon).", "Together these used 13 vCPU-minutes."]}}